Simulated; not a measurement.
{"formula": "Na3AgO2", "space_group": "Ibam", "property": "point defect", "of": {"defect": "Ag vacancy"}, "method": {"name": "HSE06 supercell at one k-point, with the atoms held where r²SCAN left them after a search in PBEsol, and corrected for its size", "program": "VASP 6.6.1, with our DFT code for the band gap and the permittivities, and pydefect 0.10.1 for the correction", "known_error": "This sort of defect wasn't checked systematically, but donors' levels deeper than 0.1 eV were 0.3 eV from measured ones on average, and anion vacancies' 0.5 eV; it binds localised holes less deeply than our study in r²SCAN, by up to 2 eV in the widest gaps."}, "notes": ["Charges from +1 to −1 were calculated, in a supercell of 60 atoms whose images lie 10.2 Å apart. There, at one mean-value k-point, away from Γ, VASP relaxed nine defect structures with PBEsol, and then, with r²SCAN, the best at each charge that the defect held. A relaxation stops, often at its first step in the second functional, once it is predicted to gain under 4 meV more in the first or 8 meV in the second, and that gain is counted. One that runs out of steps may have up to 50 meV left. The size correction (after Kumagai and Oba) uses a static permittivity of 6.8 to 7.1 by axis.", "The remaining notes are on the crystal's structure and ground state.", "r²SCAN puts Cu's and Ag's filled d levels too high, so such a compound's gap is typically 0.8 to 1.5 eV too narrow, and can close."], "caution": "Some of these results are doubtful; see the notes after them.", "structure": {"cell": {"a": 5.432, "b": 10.843, "c": 5.882}, "sites": [["Na", "4a", 0, 0, 0.25], ["Na", "8g", 0, 0.2604, 0.25], ["Ag", "4d", 0.5, 0, 0], ["O", "8j", 0.2258, 0.1353, 0]], "relaxed_in": "r²SCAN", "starting_structure": "a measured one from the Crystallography Open Database"}, "values": {"host_band_gap_eV": 2.28, "stable_charges": [0, -1], "further_charges_may_be_stable": true, "transition_levels": [{"charges": "0/-1", "above_valence_band_eV": null, "below_conduction_band_eV": null}]}, "ground_state": {"method": "r²SCAN", "program": "our DFT code", "energy_above_hull_meV_per_atom": 0, "magnetic_order": "none"}, "notes_on_the_results": {"notes": ["VASP then ran HSE06 on two of the defect's structures and on the perfect cell, with the atoms held. Those are the states that were stable in r²SCAN or might become so, and the hybrid hasn't tested any other charge. The valence-band top is the perfect cell's highest level, moved by r²SCAN's step from its k-point to the true top, and the gap of 2.3 eV is HSE06's by our DFT code.", "As the Fermi level rises through the gap, the defect's charge goes from 0 to −1. (0/−1) isn't settled: at a charge of 0, the study in r²SCAN, with self-interaction taken out, traps its hole, and the hybrid binds it less than that study does, and by under 0.6 eV if at all, on a structure from that study. It isn't known whether the defect can turn positive.", "Counting from the valence-band top, the study from r²SCAN's energies, in the same gap, has (0/−1) at 0.87 eV. That study's energy at a charge of 0 isn't plain r²SCAN's, whose self-interaction tends to spread a carrier. The trapped hole's energy is taken from its orbital, as calculated in the same structure without that carrier.", "At a charge of −1, its 2 nearest O (at first 2.09 Å away) move about 0.2 Å outwards.", "With self-interaction taken out, the study in r²SCAN traps a hole 0.87 eV from the valence-band top, at a charge of 0. Methods can differ by half an eV or more on such a carrier, even on one structure.", "These further numbers aren't settled. A state at a charge of 0 isn't counted, since a carrier is bound less than in r²SCAN with its self-interaction taken out. If it is counted, then by HSE06's own states, at 0 and −1, (0/−1) lies 0.33 eV above the valence-band top.", "No starting structure put a second hole into the first one's distortion, so a state with two may lie lower than any here, which would deepen its level or add one.", "The remaining notes are on the crystal's structure and ground state.", "Learned potentials relaxed some other structures of this formula and put them higher, and DFT didn't calculate them, so one may still be lower."]}, "run_times": {"this_property": ["Our DFT code, r²SCAN single point (12 atoms, 72 k-points): 8 s on 4 vCPUs (AMD EPYC).", "Our DFT code, HSE06 single point with band energies (12 atoms, 75 k-points, bands at 1 k-point): 37 s on 16 vCPUs (AMD EPYC).", "Our DFT code, r²SCAN single point with band energies (12 atoms, 135 k-points, bands at 4 k-points): 12 s on 4 vCPUs (AMD EPYC).", "Our DFT code, r²SCAN DFPT Γ-point phonons, permittivity and Born charges with their ground state (12 atoms, 96 k-points, further k-points of its own for the field's response): 38 s on 16 vCPUs (AMD EPYC).", "pydefect, finite-size charge corrections, 12 runs: 2 to 3 s each on 4 vCPUs, summing to 25 s.", "Its runs, timed or not, include those on the perfect crystal, and the semilocal search for the defect's structures."]}}